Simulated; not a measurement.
{"reaction": "SiMe3I → SiMe3 + I", "what": "Loss of I from iodotrimethylsilane as a radical, in the gas", "ligands": {"Me": "methyl"}, "about": "Each species is calculated as one uncharged molecule in vacuum, in its lowest form found, whatever its form in a real solid, liquid or vapour. Molecules are chosen to fill series, and some have never been made.", "series": ["Loss of I from MMe3I as a radical, in the gas", "Loss of X from SiMe3X as a radical, in the gas", "Loss of I from SiIZ3 as a radical, in the gas"], "method": {"program": "Our DFT code, in Gaussian basis sets, with all electrons and scalar relativity (X2C).", "structures": "Shapes, conformers and spins were searched with the learned potential OrbMol-v2. The lowest few of each spin were then relaxed in PBE0-D3(BJ), which also gave the harmonic vibrations. That used x2c-TZVPPall on C and H, and the energies' basis on other atoms.", "energies": "Single points on those structures, each with a search for lower electronic states, in x2c-TZVPPall (quadruple zeta from K on) with added diffuse functions, and with no counterpoise correction. Open shells are unrestricted, and so is a singlet where that lowers it. Each species has the spin that is lowest in ωB97M-V, which is the main method. ωB97M(2) is a double hybrid.", "CCSD(T)": "On restricted Hartree–Fock orbitals, in x2c-TZVPPall, plus MP2's change on going to x2c-QZVPPall with added diffuse functions. Hf to Hg instead have cc-pwCVTZ-PP and cc-pwCVQZ-PP, with core potentials. The valence is correlated, with any shells just under it, and the rest is frozen. It isn't extrapolated to a complete basis.", "ωB97M-V in PySCF": "A repeat in a second code, PySCF, on the same structures, in def2-TZVPPD, which has core potentials beyond Kr and otherwise no relativity.", "thermal_terms": "An ideal gas at 1 bar, of rigid rotors with PBE0-D3(BJ)'s unscaled harmonic vibrations. The entropy of modes under about 100 cm⁻¹ is damped by Grimme's formula. Only one conformer counts, so entropies and free energies of floppy molecules are rough. All the methods share these terms, and the spin–orbit shift.", "charges_and_bond_orders": "Intrinsic charges and spin populations come from our DFT code's own form of intrinsic atomic orbitals, and bond orders are Wiberg–Mayer indices in similar orbitals.", "spin_orbit_coupling": "Its shift is that of self-consistent two-component PBE0, in a triple-zeta basis with spin–orbit core potentials on heavy atoms. A light degenerate radical has its first-order lowering instead, and a free F, Cl or Br atom has its hydride's shift plus that lowering (an atom's from our DFT code's built-in PBE atom)."}, "check_against_measurements": "On 36 measured main-group bond enthalpies (nearly all to H, halogens or alkyls, and none of them to Ga or In), ωB97M-V is off by a mean of 10 kJ/mol (3.1%), and passes the marks that were set beforehand. Its changes between like molecules are 18% off, and 40 of the 40 clear ones have the right sign. The other methods' mean errors are PBE0-D3(BJ) 4.7% on 39, r²SCAN-D4 5.4% on 39, ωB97M(2) 3.3%, CCSD(T) 3.3% on 38. Cases that the two ωB97M functionals were probably fitted to don't count for those.", "check_of_the_search": "Of 139 random reactions that were searched again, with 2.5 times the effort and other random starts, 0 of 263 species and 2 of 32 saddles came out over 4 kJ/mol lower. The largest fall in a barrier was 41 kJ/mol (13%). The reaction enthalpies moved by a mean of 0.1 kJ/mol (0.04%). That leaves out 1 whose repeat hadn't ended.", "products_less_reactants": {"enthalpy_at_298_K_kJ_per_mol": {"ωB97M-V": 338.3, "PBE0-D3(BJ)": 333.5, "r²SCAN-D4": 326.7, "ωB97M(2)": 345.3, "CCSD(T)": 339.7, "ωB97M-V in PySCF": 337.5}, "agreement": "The 6 values agree on its sign. They span 19 kJ/mol, or 5% of ωB97M-V's.", "its_parts_kJ_per_mol": {"ωB97M-V electronic energy": 374.2, "spin–orbit shift": -32.1, "PBE0-D3(BJ) zero-point energy": -6.1, "heating to 298 K": 2.2}, "PBE0-D3(BJ)_entropy_at_298_K_J_per_mol_K": 136, "ωB97M-V_Gibbs_energy_at_1_bar_kJ_per_mol": {"298 K": 298, "500 K": 270, "700 K": 243}, "D3(BJ)_dispersion's_part_of_PBE0's_value_kJ_per_mol": 10.5}, "the_broken_bond_in_PBE0-D3(BJ)": {"ligand": "I", "distances_Å": {"Si–I": 2.475}, "bond_order": 0.91, "relaxed_force_constant_N_per_m": 164, "ligand's_intrinsic_charge_e": -0.25, "ligand's_Bader_charge_e": -0.66, "electronic_energy_to_part_the_unrelaxed_fragments_kJ_per_mol": 370, "their_relaxation_afterwards_kJ_per_mol": {"the rest": -1, "the ligand": 0}}, "ceilings_on_the_rate": {"method": "A rough ceiling, as no path was searched: the equilibrium constant, times the rate at which the two products would rejoin if every collision of hard spheres 5 Å across did so, and at most kT/h. A barrier to rejoining, a change of spin or the need to line up makes the real rate lower, perhaps by powers of ten. It's the forward rate alone, in the high-pressure limit, so a small molecule at a reactor's pressure can be far slower, and a surface far faster. The rates aren't checked against measurements, and an error of 10 kJ/mol changes one 8-fold at 300 °C. The methods share their entropies, whose error can be tenfold too, and isn't in the spread.", "200 °C": {"log10_of_the_rate_per_s": {"ωB97M-V": -20.5, "PBE0-D3(BJ)": -19.9, "r²SCAN-D4": -19.2, "ωB97M(2)": -21.2, "CCSD(T)": -20.6}, "spread_across_methods_in_powers_of_ten": 2.0, "in_ωB97M-V": {"set_by": "the products' parting", "ΔH_kJ_per_mol": 338, "log10_of_the_prefactor_of_exp(−ΔH/RT)_per_s": 16.9}}, "300 °C": {"log10_of_the_rate_per_s": {"ωB97M-V": -14.0, "PBE0-D3(BJ)": -13.6, "r²SCAN-D4": -12.9, "ωB97M(2)": -14.6, "CCSD(T)": -14.1}, "spread_across_methods_in_powers_of_ten": 1.7, "in_ωB97M-V": {"set_by": "the products' parting", "ΔH_kJ_per_mol": 338, "log10_of_the_prefactor_of_exp(−ΔH/RT)_per_s": 16.8}}, "400 °C": {"log10_of_the_rate_per_s": {"ωB97M-V": -9.4, "PBE0-D3(BJ)": -9.1, "r²SCAN-D4": -8.5, "ωB97M(2)": -10.0, "CCSD(T)": -9.6}, "spread_across_methods_in_powers_of_ten": 1.4, "in_ωB97M-V": {"set_by": "the products' parting", "ΔH_kJ_per_mol": 338, "log10_of_the_prefactor_of_exp(−ΔH/RT)_per_s": 16.8}}}, "species": [{"species": "SiMe3I", "name": "iodotrimethylsilane", "formula": "C3H9ISi", "spin": "singlet", "starts_relaxed": {"by the learned potential": 16, "by DFT, until clearly higher": 1}, "in_PBE0-D3(BJ)": {"bonds_to_the_centre": [{"ligand": "Me", "count": 3, "distances_Å": {"Si–C": 1.863}, "bond_order": 0.9, "relaxed_force_constant_N_per_m": 292, "ligand's_intrinsic_charge_e": -0.27}, {"ligand": "I", "count": 1, "distances_Å": {"Si–I": 2.475}, "bond_order": 0.91, "relaxed_force_constant_N_per_m": 164, "ligand's_intrinsic_charge_e": -0.25}], "angles_degrees": {"C–Si–C": [112], "C–Si–I": [107]}, "centre's_charge_e": {"intrinsic": 1.06, "Bader": 2.72}, "dipole_moment_D": 2.59, "highest_filled_level_eV": -7.27, "orbital_gap_eV": 6.91, "zero_point_energy_kJ_per_mol": 293.5, "entropy_at_298_K_J_per_mol_K": 381, "strongest_harmonic_infrared_bands_[cm⁻¹,km/mol]": [[336, 43], [630, 28], [860, 207], [868, 132], [1274, 83]], "atoms_Å": "Si 0.000 0.000 0.000; C -1.035 -1.483 0.450; H -1.365 -1.995 -0.459; H -1.917 -1.186 1.017; H -0.463 -2.190 1.053; C -0.983 1.253 -0.969; H -1.866 1.570 -0.412; H -0.381 2.136 -1.187; H -1.312 0.817 -1.916; C 1.553 -0.498 -0.903; H 2.174 0.372 -1.121; H 1.294 -0.981 -1.849; H 2.142 -1.198 -0.309; I 0.688 1.083 2.117"}}, {"species": "SiMe3", "name": "trimethylsilicon", "formula": "C3H9Si", "spin": "doublet", "⟨S²⟩_in_ωB97M-V": 0.751, "starts_relaxed": {"by the learned potential": 16, "by DFT, until clearly higher": 1}, "in_PBE0-D3(BJ)": {"bonds_to_the_centre": [{"ligand": "Me", "count": 3, "distances_Å": {"Si–C": 1.879}, "bond_order": 0.93, "relaxed_force_constant_N_per_m": 273, "ligand's_intrinsic_charge_e": -0.28}], "angles_degrees": {"C–Si–C": [110]}, "centre's_charge_e": {"intrinsic": 0.85, "Bader": 2.1}, "centre's_intrinsic_spin_population": 0.89, "dipole_moment_D": 0.73, "highest_filled_level_eV": -5.2, "orbital_gap_eV": 3.71, "zero_point_energy_kJ_per_mol": 287.4, "entropy_at_298_K_J_per_mol_K": 337, "strongest_harmonic_infrared_bands_[cm⁻¹,km/mol]": [[725, 30], [860, 192], [1261, 46], [3029, 30], [3112, 22]], "atoms_Å": "Si 0.000 0.000 0.000; C 0.054 0.152 1.872; H -0.564 -0.611 2.349; H 1.072 0.048 2.250; H -0.323 1.133 2.182; C 1.090 1.308 -0.794; H 0.731 2.309 -0.529; H 1.080 1.225 -1.882; H 2.124 1.222 -0.457; C -1.767 0.159 -0.618; H -2.412 -0.603 -0.177; H -2.173 1.140 -0.350; H -1.819 0.059 -1.704"}}, {"species": "I", "name": "iodine atom", "formula": "I", "smiles": "[I]", "spin": "doublet", "⟨S²⟩_in_ωB97M-V": 0.753}], "run_times": ["search over shapes, conformers and spins, with the learned potential OrbMol-v2, 2 runs (13 to 14 atoms): 18 to 25 s each on 4 vCPUs (AMD EPYC).", "PBE0-D3(BJ) relaxations and vibrations, in our DFT code (14 atoms): 83 s on 8 vCPUs (AMD EPYC).", "single points in four functionals, with PBE0's charges and bond orders, in our DFT code (14 atoms): 106 s on 8 vCPUs (AMD EPYC).", "PBE0-D3(BJ) relaxations and vibrations, in our DFT code, 2 runs (1 to 13 atoms): 6 to 30 s each on 4 vCPUs (AMD EPYC).", "single points in four functionals, with PBE0's charges and bond orders, in our DFT code, 2 runs (1 to 13 atoms): 7 to 47 s each on 4 vCPUs (AMD EPYC).", "PBE0 single points without and with spin–orbit coupling, in our DFT code, 3 runs (1 to 14 atoms): 4 to 41 s each on 4 vCPUs (AMD EPYC).", "CCSD(T) in a triple-zeta basis, and MP2 in a quadruple-zeta one, in our DFT code, 2 runs (13 to 14 atoms): 43 to 76 s each on 16 vCPUs (AMD EPYC).", "CCSD(T) in a triple-zeta basis, and MP2 in a quadruple-zeta one, in our DFT code (1 atoms): 5 s on 4 vCPUs (AMD EPYC).", "PBE0-D3(BJ) single points of the two unrelaxed fragments, in our DFT code (13 atoms): 4 s on 4 vCPUs (AMD EPYC)."]}